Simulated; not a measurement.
{"title": "Au dissolved in WC", "series": ["Au in conducting carbides, between the sites", "Au in conducting carbides, on a metal's site", "Au in conducting carbides, on a non-metal's site", "Guests in WC, between the sites", "Guests in WC, on the C site", "Guests in WC, on the W site"], "method": "Plane-wave PAW DFT in our DFT code, in a neutral periodic cell of the ideal crystal, of fixed size, at 0 K, with no zero-point energy or spin–orbit coupling. The learned potential PET-OMat-S 1.0 proposed starting structures, and gives none of the values. r²SCAN relaxed them with quicker settings: a 2×2×2 k-mesh, a smearing of 0.2 eV, coarser grids, larger cores for a host's late metals, and plane waves that fade out around 390 eV. r²SCAN's energies are single points at those structures, on a 6×6×6 mesh (interpolated from a coarser one) with that cutoff at 450 eV and a search for lower electronic and magnetic states, and are extrapolated from a smearing of 0.1 eV to none. PBEsol, RPBE and optB86b-vdW gave single points on the coarse mesh, with spin only where r²SCAN has moments and with those structures stretched to each one's own lattice, and take r²SCAN's correction for the mesh.", "definitions": "A solution energy is that of putting one guest atom in the crystal, and is positive where that costs energy. The guest comes from face-centred cubic Au. A removed host atom goes to a reservoir at either of two limits. Each is where the host meets that pure element (body-centred cubic W; diamond) or, if that comes first, where the other element's vacancies cost nothing. Each method has its own limits, which are named as in r²SCAN. These are outer bounds, which ignore antisites, the host's other compounds and any that the guest would form. A relaxation volume is by how much the defect would swell the crystal at a fixed shape (which the bulk modulus also assumes), from the cell's pressure. The strain energy is roughly what that swelling would take off the solution energy, and hasn't been taken off. A route's highest saddle includes the making of any vacancy, and so is its activation energy in equilibrium, along its easiest direction. Routes and sites that aren't listed aren't compared, and may be lower.", "known_errors": "These solution energies haven't been checked against measurements. Interstitials' barriers in compounds haven't been checked against measurements. In compounds, activation energies were on average 51% off the measured ones, and 9 of 10 were too high. That misses our mark for the values. In tests, a final mesh 1.6 times as dense moved 9 solution energies by 0.03 eV on average (0.9% of their size, and 0.06 eV at most). Cells of twice the size moved 15 solution energies by 0.05 eV on average (1.4% of their size, and 0.19 eV at most). VASP in our DFT code's place moved 9 solution energies by 0.01 eV on average (0.3% of their size, and 0.03 eV at most).", "doubts": ["Some of these results are doubtful; see the notes after them."], "host": {"name": "WC", "structure": "WC type", "space_group": "P-6m2 (187)", "r²SCAN lattice constants, Å": [2.913, 2.913, 2.836], "r²SCAN bulk modulus, GPa": 404, "supercell": "128 sites, at least 11.34 Å from their images", "formation energy, eV per atom": {"r²SCAN": -0.23, "PBEsol": -0.25, "RPBE": -0.2, "optB86b-vdW": -0.25}, "r²SCAN mean Bader charges, e": {"W": 1.49, "C": -1.49}, "r²SCAN chemical potentials, in eV from the pure elements'": {"W-rich": {"W": 0.0, "C": -0.46}, "C-rich": {"W": -0.46, "C": 0.0}}}, "sites": {"on the W site": {"solution energy, eV": {"against pure W": {"r²SCAN": 5.62, "PBEsol": 5.42, "RPBE": 5.39, "optB86b-vdW": 5.47}, "W-rich": {"r²SCAN": 5.62, "PBEsol": 5.42, "RPBE": 5.39, "optB86b-vdW": 5.47}, "C-rich": {"r²SCAN": 5.16, "PBEsol": 4.93, "RPBE": 4.99, "optB86b-vdW": 4.97}}, "agreement": "r²SCAN, PBEsol, RPBE and optB86b-vdW put its value against pure W from 5.39 to 5.62 eV, a spread of 4% of r²SCAN's value.", "in r²SCAN": {"guest's nearest atoms' distances, Å": {"C": [2.34, 2.34, 2.35, 2.35, 2.35, 2.35], "W": [2.82, 2.82, 2.91, 2.91, 2.92, 2.92, 2.93, 2.93]}, "guest's Bader charge, e": 0.01, "guest's Bader volume, Å³": 15.1, "guest's moment, μB": 0.0, "relaxation volume, Å³": 3.2, "those distances in the perfect crystal, Å": {"C": [2.2, 2.2, 2.2, 2.2, 2.2, 2.2], "W": [2.84, 2.84]}, "guest's distance from the site, Å": 0.01, "largest move of a host atom, Å": 0.15, "strain energy of the fixed cell, eV": 0.01, "atoms around the guest (x y z from it, Å)": "C 1.56 -0.90 -1.48; C 1.56 -0.90 1.48; C -0.01 1.82 -1.49; C -1.58 -0.90 -1.49; C -0.01 1.82 1.49; C -1.58 -0.90 1.49; W -0.01 0.00 -2.82; W -0.01 0.00 2.82; W 2.91 -0.02 0.00; W 1.47 -2.51 0.00; W 1.43 2.54 0.00; W -1.48 -2.51 0.00; W -1.45 2.54 0.00; W -2.93 -0.02 0.00"}}, "on the C site": {"solution energy, eV": {"against pure C": {"r²SCAN": 9.97, "PBEsol": 9.76, "RPBE": 9.61, "optB86b-vdW": 9.67}, "W-rich": {"r²SCAN": 9.51, "PBEsol": 9.27, "RPBE": 9.2, "optB86b-vdW": 9.18}, "C-rich": {"r²SCAN": 9.97, "PBEsol": 9.76, "RPBE": 9.61, "optB86b-vdW": 9.67}}, "agreement": "r²SCAN, PBEsol, RPBE and optB86b-vdW put its value against pure C from 9.61 to 9.97 eV, a spread of 4% of r²SCAN's value.", "in r²SCAN": {"guest's nearest atoms' distances, Å": {"W": [2.41, 2.41, 2.41, 2.41, 2.41, 2.41], "C": [2.85, 2.85, 2.94, 2.94, 2.94, 2.94, 2.94, 2.94]}, "guest's Bader charge, e": -0.76, "guest's Bader volume, Å³": 15.0, "guest's moment, μB": 0.0, "relaxation volume, Å³": 17.2, "those distances in the perfect crystal, Å": {"W": [2.2, 2.2, 2.2, 2.2, 2.2, 2.2], "C": [2.84, 2.84]}, "guest's distance from the site, Å": 0.0, "largest move of a host atom, Å": 0.21, "strain energy of the fixed cell, eV": 0.28, "atoms around the guest (x y z from it, Å)": "W -1.60 0.92 1.55; W -1.60 0.92 -1.55; W 0.00 -1.85 -1.55; W 0.00 -1.85 1.55; W 1.60 0.92 -1.55; W 1.60 0.92 1.55; C 0.00 0.00 2.85; C 0.00 0.00 -2.85; C -2.94 0.03 0.00; C -1.50 2.53 0.00; C -1.44 -2.56 0.00; C 1.44 -2.56 0.00; C 1.50 2.53 0.00; C 2.94 0.03 0.00"}}, "added, as an interstitial": {"solution energy, eV": {"r²SCAN": 13.7, "PBEsol": 13.17, "RPBE": 13.16, "optB86b-vdW": 13.25}, "agreement": "r²SCAN, PBEsol, RPBE and optB86b-vdW put it from 13.16 to 13.70 eV, a spread of 4% of r²SCAN's value.", "in r²SCAN": {"form": "The guest is on a site of C, 0.13 Å from its centre. An atom of C (2.0 Å from the guest) lies off the sites, 1.56 Å from an atom of C.", "guest's nearest atoms' distances, Å": {"C": [2.02], "W": [2.37, 2.37, 2.45, 2.45, 2.46, 2.46]}, "guest's Bader charge, e": -0.72, "guest's Bader volume, Å³": 14.3, "guest's moment, μB": 0.0, "relaxation volume, Å³": 22.1, "atoms around the guest (x y z from it, Å)": "C -0.01 2.02 0.00; W -0.03 -1.79 -1.55; W -0.03 -1.79 1.55; W 1.56 1.04 -1.58; W 1.56 1.04 1.58; W -1.59 1.02 -1.58; W -1.59 1.02 1.58; C 1.44 -2.47 0.00; C -0.02 0.12 -2.87; C -0.02 0.12 2.87; C -1.48 -2.48 0.00; C 2.90 0.15 0.00; C -2.93 0.15 0.00; C 1.39 2.69 0.00; C -1.42 2.68 0.00", "strain energy of the fixed cell, eV": 0.46}}}, "compared": {"W-rich": {"lowest of these sites": {"r²SCAN": "W site", "PBEsol": "W site", "RPBE": "W site", "optB86b-vdW": "W site"}, "each route's highest saddle over the guest on its lowest site, eV": {"as an interstitial": {"r²SCAN": 10.71, "PBEsol": 10.3, "RPBE": 10.17, "optB86b-vdW": 10.26}, "by W vacancies": {"r²SCAN": 9.58, "PBEsol": 9.79, "RPBE": 9.02, "optB86b-vdW": 9.5}, "by C vacancies": {"r²SCAN": 9.36, "PBEsol": 9.03, "RPBE": 8.77, "optB86b-vdW": 8.91}}, "lowest of these routes": {"r²SCAN": "by C vacancies", "PBEsol": "by C vacancies", "RPBE": "by C vacancies", "optB86b-vdW": "by C vacancies"}}, "C-rich": {"lowest of these sites": {"r²SCAN": "W site", "PBEsol": "W site", "RPBE": "W site", "optB86b-vdW": "W site"}, "each route's highest saddle over the guest on its lowest site, eV": {"as an interstitial": {"r²SCAN": 11.17, "PBEsol": 10.79, "RPBE": 10.58, "optB86b-vdW": 10.75}, "by W vacancies": {"r²SCAN": 9.12, "PBEsol": 9.3, "RPBE": 8.61, "optB86b-vdW": 9.01}, "by C vacancies": {"r²SCAN": 10.74, "PBEsol": 10.5, "RPBE": 9.98, "optB86b-vdW": 10.38}}, "lowest of these routes": {"r²SCAN": "by W vacancies", "PBEsol": "by W vacancies", "RPBE": "by W vacancies", "optB86b-vdW": "by W vacancies"}}}, "notes_on_the_results": {"doubts": ["The route by C vacancies has doubts, which its own record lists."]}, "run_times": ["r²SCAN relaxation of the perfect supercell, in our DFT code (128 atoms): 47 s on 16 vCPUs (AMD EPYC).", "r²SCAN single points at the full cutoff, on the fine mesh with a search for lower electronic states, and on the coarse mesh, in our DFT code, 9 runs (128 to 129 atoms): 473 to 1,378 s each on 16 vCPUs (AMD EPYC, AMD EPYC 9755, Intel Xeon).", "single points in PBEsol, RPBE, optB86b-vdW, in our DFT code, 4 runs (128 to 129 atoms): 120 to 1,653 s each on 8 vCPUs (AMD EPYC, AMD EPYC 9755).", "relaxations of a reference crystal or molecule in each functional, in our DFT code, 8 runs (1 to 8 atoms): 5 to 17 s each on 8 vCPUs (AMD EPYC, Intel Xeon).", "a search for single sites' forms with the learned potential PET-OMat-S 1.0, which only proposes structures, 2 runs (128 atoms): 46 to 47 s each on 4 vCPUs (AMD EPYC).", "r²SCAN relaxations of one site, in our DFT code, 2 runs (128 atoms): 61 to 69 s each on 8 vCPUs (AMD EPYC).", "a search for forms and paths with the learned potential PET-OMat-S 1.0, which only proposes structures (129 atoms): 4,042 s on 8 vCPUs (AMD EPYC).", "a stretch of the search for the lowest path, which is many r²SCAN relaxations and elastic bands, in our DFT code, 10 runs (129 atoms): 2,061 to 5,262 s each on 16 vCPUs (AMD EPYC, Intel Xeon)."]}